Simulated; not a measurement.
{"formula": "CaWF5", "space_group": "C2/c", "property": "altermagnetism and spin splitting", "method": {"name": "r²SCAN+U (U = 3 eV on W)", "program": "dft", "known_error": "Its classing of a given order agreed with a second analysis for all 137 antiferromagnets in our tests, and r²SCAN overstated the largest splitting by 40% in the one metal that we set against photoemission (Yang et al., arXiv:2405.12575)."}, "notes": ["These values belong to the calculated collinear order, which may well not be the real one, and another order would have others.", "The remaining notes are on the crystal's structure and ground state.", "The gap in r²SCAN+U may be too narrow, but a U on Mo or W can also open a gap in a crystal that is really a metal.", "The magnetic orders were compared without spin–orbit coupling, which is strong on W, and can change which is lowest.", "r²SCAN+U can choose the wrong magnetic order, or give one to a crystal that really has none."], "caution": "Some of these results are doubtful; see the notes after them.", "values": {"is_altermagnet": true, "largest_spin_moment_within_a_sphere_μB": 1.46, "wave_type": "d", "mean_splitting_in_the_top_1_eV_of_filled_states_eV": 0.011, "mean_splitting_in_the_bottom_1_eV_of_empty_states_eV": 0.018, "largest_splitting_in_those_filled_states_eV": 0.058, "is_clearly_below_other_sorts_of_order": false, "best_other_order_less_best_altermagnet_meV_per_magnetic_atom": 0.0}, "structure": {"cell": {"a": 9.248, "b": 6.797, "c": 7.78, "beta": 113.97}, "sites": [["Ca", "4e", 0, 0.4656, 0.25], ["W", "4a", 0, 0, 0], ["F", "4e", 0, 0.1133, 0.25], ["F", "8f", 0.0087, 0.3036, 0.9701], ["F", "8f", 0.2406, 0.0286, 0.627]], "relaxed_in": "r²SCAN+U (U = 3 eV on W)", "starting_structure": "a calculated one from the Alexandria database"}, "ground_state": {"method": "r²SCAN+U", "program": "dft", "energy_above_hull_meV_per_atom": 49, "magnetic_order": "antiferromagnetic"}, "notes_on_the_results": {"notes": ["In the calculated order, spins are opposed in all of the W–W pairs at 3.89 Å. The real crystal's pattern can be another.", "It is an altermagnet, of d-wave type. No translation or inversion takes one spin's atoms to the other's, but a twofold rotation does. So the two spins' bands are split, with a sign that changes across two surfaces through Γ. Of the orders that were searched, the best that isn't an altermagnet lies within 0.5 meV per W of it, which is too close to rank. That compares the best order of each sort on the structure and k-points of the search's rougher runs, and so leaves out what each gains by relaxing. An order that alternates from cell to cell is no altermagnet. For each of the 5 distinct ways to double the cell, the one that is most like this order was also run, with no atom moved from this order's own relaxed structure. The lowest of those, which alternates across the (100) planes, lies within 0.5 meV per W of it, which is too close to rank. The energy that is given for the best other order counts the lowest of the doubled cells too.", "The splittings leave out spin–orbit coupling, and are between each band and the same band of the other spin at its k-point. A mean splitting is over a mesh of 1,009 k-points that is skewed to keep off the planes where symmetry allows no splitting. The largest splitting found in the top 1 eV of the filled states is 0.058 eV, between −0.35 and −0.29 eV from the valence top, at the zone-boundary point k = (0.5, 0.5, −0.5). Bands are paired in order of energy, which understates a splitting where they cross. Here k is in the reciprocal axes of the conventional cell. Spin–orbit coupling can quench or turn the moments of W, so the real order is unsure.", "The remaining notes are on the crystal's structure and ground state.", "The lowest calculated mixture of competing phases rests on the fitted energy of W, with which that metal's compounds are usually off by 0.1 eV for each of its atoms, and seldom by over 0.3. Alloys and other metal-rich compounds of W are left out in r²SCAN+U, and one of them might lower the mixture.", "In rougher runs, whose k-points may differ, another magnetic order lies only 2.2 meV per W above the one that is given, and has a gap in r²SCAN+U that is about 0.3 eV narrower."]}, "run_times": {"this_property": ["r²SCAN+U single point with band energies (14 atoms, 192 k-points, bands at 504 k-points, spin-polarised): 54 s on 16 vCPUs (AMD EPYC).", "r²SCAN+U single point, 6 runs (spin-polarised): from 14 s to 33 s (both of those: 28 atoms, 60 k-points) on 16 vCPUs (AMD EPYC), summing to 2.1 min.", "Together these used 48 vCPU-minutes."]}}